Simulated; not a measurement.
{"formula": "SrCaMg2In2", "space_group": "P-3m1", "property": "Bader charges", "method": {"name": "r²SCAN, with Bader's analysis of the density", "program": "our DFT code", "known_error": "In our tests on over 100 crystals, our DFT code's and VASP's mean charges of an element differed by 0.01 e in the median, and by about 0.3 e at most, in perchlorates, where our DFT code's match a calculation with all the electrons."}, "notes": ["A Bader charge is not an oxidation state: in a salt it's usually smaller, and in an alloy it also counts how the atoms share the space.", "Our own script averages the atoms' charges, and gives any maximum of the density on a bond between two like atoms of a non-metal or metalloid to those atoms.", "Electrons between the atoms, as in an electride, count as an atom's unless the density has a maximum there."], "values": {"mean_charges_e": {"Sr": 1.34, "Ca": 1.28, "Mg": 1.15, "In": -2.47}, "mean_basin_volumes_Å3": {"Sr": 23.2, "Ca": 15.7, "Mg": 12.3, "In": 55.6}}, "structure": {"cell": {"a": 5.071, "c": 7.848}, "sites": [["Sr", "1a", 0, 0, 0], ["Ca", "1b", 0, 0, 0.5], ["Mg", "2d", "1/3", "2/3", 0.2961], ["In", "2d", "1/3", "2/3", 0.7206]], "relaxed_in": "r²SCAN", "starting_structure": "a calculated one from the Alexandria database"}, "ground_state": {"method": "r²SCAN", "program": "our DFT code", "energy_above_hull_meV_per_atom": 17, "magnetic_order": "none"}, "run_times": {"this_property": ["Our DFT code, r²SCAN single point with Bader charges (6 atoms, 700 k-points): 16 s on 4 vCPUs (AMD EPYC)."]}}